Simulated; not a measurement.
{"formula": "RbSbB2O6", "space_group": "Pmn2_1", "property": "large polarons", "method": {"name": "r²SCAN, by Fröhlich's model and Feynman's solution of it, from the band masses, the Born charges and the vibrations at Γ", "program": "dft", "known_error": "In our tests on six simple semiconductors and halides, the electrons' coupling lay within 20% of the value that follows from measurements in five (listed by Devreese, arXiv:cond-mat/0004497) and was half of it in CuCl (whose measured phonon we took from memory), and holes, edges of d or f bands and compounds of Pb, Bi or Po weren't tested."}, "notes": ["Spin–orbit coupling is left out. Where an edge is made of the levels of Sb, other than s levels, it can change that carrier's mass severalfold, and the other values change with the mass.", "Masses are in electron masses, at the polar phonons' energy from each band edge, and α is the Fröhlich coupling. The model leaves out short-range forces, which can trap a carrier whatever its α.", "Here k is in the reciprocal vectors of the cell that is given.", "The remaining notes are on the crystal's structure and ground state.", "The gap in r²SCAN is typically 20 to 30% too narrow, by our tests."], "caution": "Some of these results are doubtful; see the notes after them.", "values": {"electron_frohlich_coupling": null, "electron_polaron_binding_meV": null, "electron_polaron_mass_m_e": null, "hole_frohlich_coupling": null, "hole_polaron_binding_meV": null, "hole_polaron_mass_m_e": null, "mean_longitudinal_polar_phonon_meV": null}, "structure": {"cell": {"a": 7.381, "b": 3.837, "c": 9.429}, "sites": [["Rb", "2a", 0, 0.0619, 0], ["Sb", "2a", 0, 0.3762, 0.4045], ["B", "4b", 0.1698, 0.5181, 0.6858], ["O", "2a", 0, 0.5459, 0.7502], ["O", "2a", 0, 0.8769, 0.4064], ["O", "4b", 0.1852, 0.356, 0.2561], ["O", "4b", 0.1928, 0.3862, 0.5527]], "relaxed_in": "r²SCAN", "starting_structure": "a calculated one from the Materials Cloud three-dimensional crystals database, as copied in the data set Massive Atomic Diversity"}, "ground_state": {"method": "r²SCAN", "program": "dft", "energy_above_hull_meV_per_atom": 25, "magnetic_order": "none"}, "notes_on_the_results": {"notes": ["A vibration at Γ is imaginary, at 58i cm⁻¹, so the crystal would distort. That vibration's kinetic energy is 70% O, 16% Rb and 10% B.", "ε∞ is 2.78. What follows is for the undistorted crystal, and leaves out any vibration that stays imaginary with the long wave's own field. By the others, 1/ε∞ − 1/ε₀, as a mean over directions, is 0.222. The longitudinal polar modes that screen most lie between 12 and 179 meV. One mean stands for them only roughly. Of all this, only ε∞ counts as a value.", "Electrons, at Γ: the conductivity mass is 0.63, and α uses ⟨√m⟩² = 0.64. Summed over the polar modes, α is 3.10, and with a mean phonon of 55 meV the length √(ħ/2mω) is 10.4 Å. The polaron is bound by 177 meV, and its mass is 1.2. None of these numbers for the electrons counts as a value, since the crystal would distort.", "Holes, at the zone-boundary point k = (0, 0.5, 0): the conductivity mass is 4.9, and α uses ⟨√m⟩² = 7.6, over 2 bands. Summed over the polar modes, α is 10.58, and with a mean phonon of 55 meV the length √(ħ/2mω) is 3.0 Å. The polaron is bound by 815 meV, and its mass is 1100. The bands' mixing, which is left out, would make the polaron heavier. By direction and band, the masses run from about 2.7 to 110 or more, so one mass stands for them only roughly. The polaron's binding and mass are unsure, since so strongly coupled a carrier may well trap itself and hop, which a large polaron's model doesn't describe. None of these numbers for the holes counts as a value, since the crystal would distort.", "The remaining notes are on the crystal's structure and ground state.", "The crystal lies 25 meV per atom above another structure of this formula, a measured one (COD 7224085) in space group Cc."]}, "run_times": {"this_property": ["r²SCAN DFPT Γ-point phonons, permittivity and Born charges with their ground state (20 atoms, 36 k-points, further k-points of its own for the field's response): 1.8 min on 4 vCPUs (AMD EPYC 9R45).", "r²SCAN single point with band energies, 2 runs (20 atoms, 36 k-points, bands at 56 k-points): 7 to 9 s each on 16 vCPUs (AMD EPYC).", "r²SCAN single point with band energies, 2 runs (20 atoms, 36 k-points): 8 s (bands at 11 k-points) and 11 s (bands at 17 k-points) on 4 vCPUs (AMD EPYC).", "Together these used 13 vCPU-minutes."]}}